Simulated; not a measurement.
{"formula": "C4H3FN2O2", "space_group": "P2_1/c", "property": "Bader charges", "method": {"name": "r²SCAN+rVV10, with Bader's analysis of the density", "program": "our DFT code", "known_error": "In our tests on over 100 crystals, our DFT code's and VASP's mean charges of an element differed by 0.01 e in the median, and by about 0.3 e at most, in perchlorates, where our DFT code's match a calculation with all the electrons."}, "notes": ["Sites are numbered by element in the order of the structure's list, and are given only where an element's atoms differ by 0.05 e or more.", "A Bader charge is not an oxidation state: in a salt it's usually smaller, and in an alloy it also counts how the atoms share the space.", "Our own script averages the atoms' charges, and gives any maximum of the density on a bond between two like atoms of a non-metal or metalloid to those atoms.", "The remaining notes are on the crystal's structure and ground state.", "In a crystal of molecules, the gap in r²SCAN+rVV10 was typically 35 to 45% narrower than by G₀W₀ in our tests."], "values": {"mean_charges_e": {"C": 1.14, "H": 0.42, "O": -1.24, "N": -1.34, "F": -0.68}, "charges_of_unlike_sites_e": {"C1": 0.52, "C2": 2.0, "C3": 0.56, "C4": 1.49, "H1": 0.18, "H2": 0.54, "H3": 0.55}, "mean_basin_volumes_Å3": {"C": 6.9, "H": 3.1, "O": 16.7, "N": 12.8, "F": 14.8}}, "structure": {"cell": {"a": 4.853, "b": 14.868, "c": 6.427, "beta": 106.58}, "sites": [["C", "4e", 0.0944, 0.1823, 0.4029], ["C", "4e", 0.1088, 0.0266, 0.3113], ["C", "4e", 0.1739, 0.6904, 0.233], ["C", "4e", 0.3244, 0.6155, 0.3543], ["H", "4e", 0.2107, 0.2387, 0.4937], ["H", "4e", 0.2619, 0.0204, 0.901], ["H", "4e", 0.4335, 0.0918, 0.5286], ["O", "4e", 0.2328, 0.5463, 0.8252], ["O", "4e", 0.4265, 0.1183, 0.0249], ["N", "4e", 0.1656, 0.5373, 0.3216], ["N", "4e", 0.2294, 0.1012, 0.4264], ["F", "4e", 0.3143, 0.731, 0.7562]], "relaxed_in": "r²SCAN+rVV10", "starting_structure": "a measured one from the Crystallography Open Database"}, "ground_state": {"method": "r²SCAN+rVV10", "program": "our DFT code", "energy_above_hull_meV_per_atom": 178, "magnetic_order": "none"}, "notes_on_the_results": {"notes": ["The remaining notes are on the crystal's structure and ground state.", "Its volume ends 8% smaller than in the measured structure from which it began. The calculation leaves out thermal and zero-point expansion."]}, "run_times": {"this_property": ["Our DFT code, r²SCAN+rVV10 single point with Bader charges (48 atoms, 96 k-points): 31 s on 16 vCPUs (Intel Xeon)."]}}